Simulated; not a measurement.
{"formula": "Dy2O3", "space_group": "C2/m", "property": "core-level shift in X-ray photoemission", "of": {"line": "Dy 3d", "reference": "dysprosium, in space group 194"}, "method": {"name": "r²SCAN without spin–orbit coupling, with a core electron taken out of one atom in a supercell of 45 atoms, and the valence electrons relaxed (ΔSCF). Our own script subtracts the reference crystal's result", "program": "VASP 6.6.1, with our DFT code and pydefect 0.10.1 for a charged supercell's images", "known_error": "We have set no line of Dy against a measurement, and it may miss by more than other elements' did. In our tests on 16 lines of oxides with a gap, 11 shifts were 0.4 to 1.5 eV above the measured ones, by 1.1 on average, and the others, which were Ti's and those of the narrow-gap Bi₂O₂Se, were up to 0.8 below them."}, "notes": ["The hole leaves the supercell charged. The screening part includes a correction of +0.59 eV for its periodic images, with the electrons' permittivity of 4.0 to 4.1 that our DFT code gives in r²SCAN.", "Counted from the valence band's top, as the known error's measurements of such crystals are too, a shift tells as much of that top as of the atom's charge. Counted from the Fermi level, as most spectra are, the line would lie higher by up to that top's real distance from the conduction band. The top is r²SCAN's, whose error differs between kinds of state, so a small shift between two crystals with unlike tops may be the functional's.", "The 4f electrons of Dy are held in the core, so the line is counted from a valence band's top that leaves out their levels, though those may be the real crystal's highest filled ones.", "The 4f shell of Dy is frozen as in the trivalent ion, so it neither screens a hole nor couples to it. A real line is a multiplet, and lies several eV away if the ion has another valence.", "The sites of Dy are numbered as the structure lists them, and a value without a site is the mean over its atoms.", "A positive shift is a higher binding energy than the reference's. The initial-state part is from the level's depth in the ground state, and the screening part is positive where the hole is screened less well than in the reference. Satellites, vibrations and surfaces are left out.", "The level's depth is from the crystal's own cell, and the screening part from two runs of the supercell with the same settings, with the hole and without. There the hole's atom is a species of its own, and the others may have softer PAW files.", "The reference was calculated at its structure as relaxed in r²SCAN.", "The remaining notes are on the crystal's structure and ground state.", "Dy is calculated as trivalent, with its 4f electrons held in the core, so their moment and levels are left out. Its PAW file is pslibrary's, regenerated with an added f projector that was set by agreement with VASP.", "The gap in r²SCAN is usually too narrow, but the 4f levels that are left out, above all Pr's and Tb's, can really lie inside a wide gap, and make the real one narrower still."], "caution": "The crystal's structure or ground state is in some doubt; see the notes after the results.", "structure": {"cell": {"a": 13.91, "b": 3.486, "c": 8.596, "beta": 100.07}, "sites": [["Dy", "4i", 0.135, 0, 0.487], ["Dy", "4i", 0.1907, 0, 0.1373], ["Dy", "4i", 0.4669, 0, 0.1869], ["O", "2a", 0, 0, 0], ["O", "4i", 0.0287, 0, 0.6564], ["O", "4i", 0.2941, 0, 0.3764], ["O", "4i", 0.3251, 0, 0.0299], ["O", "4i", 0.3721, 0, 0.7175]], "relaxed_in": "r²SCAN", "starting_structure": "a calculated one from the Open Quantum Materials Database"}, "values": {"binding_energy_shift_eV": -0.85, "initial_state_part_eV": -3.42, "screening_part_eV": 2.57, "binding_energy_shift_by_site_eV": {"Dy1": -0.71, "Dy2": -0.82, "Dy3": -1.01}, "initial_state_part_by_site_eV": {"Dy1": -3.27, "Dy2": -3.38, "Dy3": -3.61}, "screening_part_by_site_eV": {"Dy1": 2.56, "Dy2": 2.56, "Dy3": 2.6}, "counted_from": "the valence band's top", "reference_counted_from": "the Fermi level"}, "ground_state": {"method": "r²SCAN", "program": "our DFT code", "energy_above_hull_meV_per_atom": 27, "magnetic_order_without_4f_moments": "none"}, "notes_on_the_results": {"notes": ["Only the shift is given, since we have no measured line of the reference to set a scale.", "The remaining notes are on the crystal's structure and ground state.", "The crystal lies 27 meV per atom above another structure of this formula, one from the Materials Project in space group Ia-3."]}, "run_times": {"this_property": ["Our DFT code, r²SCAN DFPT permittivity and Born charges with their ground state (15 atoms, 60 k-points, 80-point k-mesh for the field's response in a reduced basis, 192-point k-mesh for the sum of the electric susceptibility): 2.1 min on 16 vCPUs (AMD EPYC).", "pydefect, image-charge correction: 2 s on 4 vCPUs (AMD EPYC).", "Its runs, timed or not, include those on its reference."]}}